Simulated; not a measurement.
{"formula": "CsGaF4", "space_group": "P4/mmm", "property": "electric field gradients and quadrupole couplings", "method": {"name": "r²SCAN", "program": "dft", "known_error": "In our tests on 74 crystals, 83 quadrupole couplings of various elements lay typically 10% from the measured ones, and within 25% four times in five, though small ones can be far off."}, "notes": ["The gradients are for atoms at rest. Vzz is the tensor's principal value of largest size. A coupling is the size of eQVzz/h, for the isotope's tabulated quadrupole moment Q (Stone, IAEA, INDC(NDS)-0833, 2021). A site's number counts its element's sites in the structure's order.", "The remaining notes are on the crystal's structure and ground state.", "The gap of a halide in r²SCAN is typically 25 to 35% too narrow, by our tests."], "values": {"sites": {"Cs": {"Vzz_1e21_V_per_m2": 1.82, "asymmetry": 0.0, "isotope": "133Cs", "quadrupole_coupling_size_MHz": 0.151, "highest_NQR_line_MHz": 0.032}, "Ga": {"Vzz_1e21_V_per_m2": -9.3, "asymmetry": 0.0, "Vzz_axis": "along c (towards a neighbouring F)", "isotope": "69Ga", "quadrupole_coupling_size_MHz": 38.5, "highest_NQR_line_MHz": 19.2}, "F1": {"Vzz_1e21_V_per_m2": 14.4, "asymmetry": 0.03}, "F2": {"Vzz_1e21_V_per_m2": 10.1, "asymmetry": 0.0}}}, "structure": {"cell": {"a": 3.88, "c": 6.453}, "sites": [["Cs", "1a", 0, 0, 0], ["Ga", "1d", 0.5, 0.5, 0.5], ["F", "2e", 0, 0.5, 0.5], ["F", "2h", 0.5, 0.5, 0.217]], "relaxed_in": "r²SCAN", "starting_structure": "a calculated one, made by putting other elements into a structure from the Materials Project or the Crystallography Open Database and relaxing it with the learned potential PET-OMat"}, "ground_state": {"method": "r²SCAN", "program": "dft", "energy_above_hull_meV_per_atom": 0, "magnetic_order": "none"}, "notes_on_the_results": {"notes": ["By Löwdin's projections, Ga's p orbital along the axis of Vzz holds 0.38 electrons, and the two across it 0.36 each on average. These counts move charge from anions to cations, so they compare only between sites with like neighbours, and to about 0.03 electron. In our tests an imbalance of under 0.2 electron followed the gradient poorly."]}, "run_times": {"this_property": ["r²SCAN single point with electric field gradients (6 atoms, 384 k-points): 8 s on 4 vCPUs (Intel Xeon).", "r²SCAN single point (6 atoms, 384 k-points): 8 s on 4 vCPUs (Intel Xeon).", "Together these used 64 vCPU-seconds."]}}